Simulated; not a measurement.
{"formula": "Hg2OCl", "space_group": "C2/c", "property": "lattice thermal conductivity", "of": {"temperature_K": 600}, "method": {"name": "the phonons' Boltzmann equation with three-phonon, four-phonon and isotope scattering, and wave-like tunnelling between branches, on forces from r²SCAN", "program": "The DFT code, phono3py 4.13 and FourPhonon 1.3, with our own scripts for the force constants", "known_error": "In our tests near 300 K, some in PBEsol, crystals that were too anharmonic for this method or had imaginary modes came out at 0.3 to 4 times the measured value."}, "notes": ["An element's sites are numbered in the order in which the structure lists them.", "Wavevectors q are in the reciprocal axes of the conventional cell.", "The values leave out spin–orbit coupling.", "The remaining notes are on the crystal's structure and ground state.", "The gap in r²SCAN is typically 20 to 30% too narrow, by our tests."], "caution": "Some of these results are doubtful; see the notes after them.", "structure": {"cell": {"a": 12.034, "b": 5.957, "c": 9.612, "beta": 105.44}, "sites": [["Hg", "4c", 0.25, 0.25, 0], ["Hg", "4e", 0, 0.5907, 0.25], ["Hg", "8f", 0.0493, 0.1928, 0.3956], ["O", "8f", 0.0792, 0.1769, 0.9385], ["Cl", "8f", 0.1924, 0.2882, 0.6435]], "relaxed_in": "r²SCAN", "starting_structure": "a measured one from the Crystallography Open Database"}, "values": {"conductivity_W_per_m_K": null}, "ground_state": {"method": "r²SCAN", "program": "dft", "energy_above_hull_meV_per_atom": 4, "magnetic_order": "none"}, "notes_on_the_results": {"notes": ["The conductivity isn't settled, since in displacements as large as thermal motion's at 600 K the cubic forces are 31.8% of the harmonic ones, and we trust force constants of the lattice at rest only up to 30%. The fitted force constants give no imaginary phonon.", "Its phonons' widths are on average 11.6% of their frequencies, where we trust this perturbation theory only up to 8%. Without four-phonon scattering, whose calculated rates are unsure once they are so high, the mean width would be 7.4%. The solution itself came to 0.62 W/(m K), as a mean over directions. That and the figures below may be far off, and count as no values. In our tests, crystals that were too anharmonic mostly came out at 0.4 to 0.9 times their measured conductivities, but CuI at 4 times. The force constants were fitted to the forces in 86 randomly displaced supercells, with Born charges found by perturbation theory with r²SCAN.", "By direction, the solution came to 0.58 W/(m K) along a, 0.64 along b and 0.56 along c, and its principal values are 0.45, 0.64 and 0.78. The lowest lies 35° from c.", "The heat capacity is 1.95 MJ/(m³ K). In displacements as large as classical thermal motion's, the cubic forces are 32% of the harmonic ones. The strongest bonds set that figure, which says little of a loosely held atom. Over all the modes, most of which carry little heat, the phonons' widths are on average 11.6% of their frequencies, and would be 7.4% without four-phonon scattering. Four-phonon collisions make 29% of the scattering of those that carry the heat.", "Half of the heat is carried by phonons below 23 cm⁻¹, and nine tenths below 125, in a spectrum that reaches 583 and whose widest gap runs from 441 to 517. Half is carried by free paths of over 9.5 nm, in modes that hold 0.58% of the heat capacity. Half is carried by phonons that are faster than 1.3 km/s, and half by those that live longer than 5.7 ps. These medians follow whichever modes still carry the heat, so more scattering can raise them.", "By frequency, in steps of 50 cm⁻¹ from zero, the shares of the heat are 76, 12, 4, 1, 0, 1 and 1%, with 5% above 350. By branch, counted from the lowest at each wavevector, the first 6 carry 25, 24, 14, 5, 2 and 1%, and the other 42 together 29%.", "These are the 8 modes with the largest shares of the heat on this mesh of 450 wavevectors, each with its number of equivalent wavevectors, its frequency, speed and lifetime, and their joint share: branch 1 at q = (1/5, 0, 0), ×2, 7 cm⁻¹, 1.4 km/s, 86 ps, 3.7%; branch 3 at q = (0, 1/9, 0), ×2, 20 cm⁻¹, 3.1 km/s, 11 ps, 2.8%; branch 2 at q = (0, 1/9, 0), ×2, 11 cm⁻¹, 1.7 km/s, 38 ps, 2.8%; branch 3 at q = (0, 0, 1/5), ×2, 21 cm⁻¹, 2.8 km/s, 12 ps, 2.7%; branch 2 at q = (0, 0, 1/5), ×2, 12 cm⁻¹, 1.6 km/s, 30 ps, 2.3%; branch 3 at q = (1/5, 0, 0), ×2, 16 cm⁻¹, 2.8 km/s, 13 ps, 2.2%; branch 1 at q = (1/5, 1/9, 0), ×4, 12 cm⁻¹, 1.6 km/s, 20 ps, 2.1%; branch 2 at q = (0, 1/9, 1/5), ×4, 14 cm⁻¹, 1.5 km/s, 19 ps, 1.9%. The modes nearest Γ also stand for the longer waves that the mesh misses, so their shares, and those of the lowest frequencies, depend on the mesh. The four-phonon rates are sampled at random, so the lifetime and share of a mode that is scattered mostly that way can be far off.", "It would be 30% higher without four-phonon scattering, the same with one isotope of each element, and the same by relaxation times, which treat every collision as resisting the flow. Tunnelling between modes gives 37% of it, or 0.23 W/(m K), which is left out of the shares of the heat above. Our own correction for the longest sound waves, which phono3py's mesh samples poorly, gives 10% of the conductivity. In grains of 100 nm, whose walls scatter every phonon, it is 0.56 W/(m K), or 90% as much. That includes 0.23 W/(m K) of tunnelling, which was calculated again with the walls' scattering added to the modes' widths. Of the heat in those grains, tunnelling aside, half is carried below 27 cm⁻¹ and nine tenths below 139, and the lowest three branches carry 56%. With tunnelling, the conductivity within such a grain is 0.53 W/(m K) along a, 0.58 along b and 0.50 along c. Tunnelling isn't calculated again for the mean values without four-phonon scattering and with one isotope of each element, but is held at 0.23 W/(m K).", "By the fitted force constants, the lowest optical mode at Γ is 27 cm⁻¹, moving the atoms mostly along a, with 97% of its kinetic energy on Hg (84% on Hg3 and 13% on Hg1); and the lowest mode of the waves that double the cell, at q = (0, 0, 1/2), is 21 cm⁻¹, moving the atoms mostly along a, with 93% of its kinetic energy on Hg (64% on Hg3 and 17% on Hg1). Under 40 cm⁻¹ the fit can be off by tens of cm⁻¹, and can hide a weak instability. A mode can be low because its atoms are heavy, so these shares needn't show which atom is held most loosely.", "At 600 K its phonons are strongly damped. Heat then also shifts their frequencies, which is left out, and can change the value by a third or more.", "A separate calculation of its harmonic spectrum, by frozen waves, found no imaginary mode at its own wavevectors.", "The remaining notes are on the crystal's structure and ground state.", "Only estimates put some other structures of this formula higher, so one may still be lower. They rest partly on a stored DFT result in the DFT code's r²SCAN+rVV10, shifted by a fit to the scale of the DFT code's r²SCAN, and partly on a structure that a learned potential relaxed, and DFT didn't."]}, "run_times": {"this_property": ["Drawing of randomly displaced supercells: 2 s on 4 vCPUs (AMD EPYC).", "r²SCAN single point, 74 runs: from 8 s (80 atoms, 2 k-points) to 27 s (80 atoms, 4 k-points) on 16 vCPUs (AMD EPYC), summing to 18 min.", "r²SCAN single point, 16 runs: from 24 s (64 atoms, 2 k-points) to 27 s (48 atoms, 4 k-points) on 4 vCPUs (AMD EPYC), summing to 6.9 min.", "r²SCAN DFPT permittivity and Born charges with their ground state (16 atoms, 50 k-points, further k-points of its own for the field's response): 53 s on 16 vCPUs (AMD EPYC).", "phono3py and FourPhonon, phonon Boltzmann transport with three-phonon scattering and randomly sampled four-phonon processes, after a fit of force constants to given forces (16 atoms, 450 three-phonon q-points): 7.0 min on 16 vCPUs (AMD EPYC).", "Together these used 7.5 vCPU-hours."]}}